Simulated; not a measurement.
{"material": "amorphous SiO₂/largely crystalline HfO₂ with an oxide layer of 75% Lu and 25% Ga", "family": "dipole layers between amorphous silica and largely crystalline hafnia", "design": {"dopant": "Ga", "codopant": "Lu", "share": 75}, "added_cations_1e14_per_cm2": {"Ga": 1.81, "Lu": 5.44}, "method": "Learned potentials made this structure. NEP89 quenched the two films, and PET-MAD relaxed them, and then, with every mass set to 25 u, melted the middle of the stack at 5000 K, held it at 3200 K for 4.5 ps, cooled it to 1400 K in 9 ps and then to 100 K, and relaxed it. r²SCAN at 500 eV (PAW, Γ point, dipole correction) then relaxed it for up to 12 steps, towards 0.12 eV/Å. Atoms tagged 0 stayed where the potentials put them, and those tagged 2 moved as one body. The undoped stacks' and crystalline oxides' values were calculated beforehand in the DFT code, with the same PAW files. A threshold shift is the vacuum step of a blank, which is the same stack with a layer of HfO₂, less this stack's.", "check_against_measurements": "This method missed its check: for six elements, differences between mean shifts were 0.32 V off, where 0.25 was allowed and predicting no change gives 0.44. That supports a large change's direction, and not its size. The other quantities are unchecked. No measured shift was compared for Ga. No measured shift was compared for Lu.", "limits": "There is no silicon channel, gate metal or fixed charge, and the layer was put at the interface by hand. The potentials have no explicit long-range electrostatics. PET-MAD's energies favour large dipoles more than r²SCAN's do, so it probably exaggerates differences between layers. The slab's free faces can set its gap. The melt's height is fixed by an assumed volume for each oxide, which the added thickness mostly repeats.", "note": "This is one small glass. Its step scatters from glass to glass by 0.6 to 1.2 V, depending on the layer, so only the mean of many is a prediction. A state's shares are as the DFT code divides it among the atoms, and another division would give other shares.", "zero_of_the_shifts": "The blank only adds HfO₂ to HfO₂, which should shift nothing, yet its vacuum step lies 0.26 ± 0.05 V from that of the stack with no layer, for an unknown cause. So the zero of these shifts is unsure by about that much, and those from the blank were mostly more negative than the measured ones. This layer's mean shift is negative from the blank and positive from the stack with no layer, so the calculation doesn't show which way it moves a threshold.", "threshold_shift_of_all_cells_V": {"mean": -0.138, "standard_error": 0.07, "cells": 128, "mean_from_the_stack_with_no_layer": 0.127}, "r2SCAN": {"vacuum_step_hafnia_less_silica_eV": -1.198, "slab_gap_eV": 3.786, "highest_filled_state_shares": {"Si": 0.04, "O": 0.94, "Hf": 0.01, "Lu": 0.01, "Ga": 0.0}, "lowest_empty_state_shares": {"Si": 0.06, "O": 0.6, "Hf": 0.06, "Lu": 0.14, "Ga": 0.14}, "threshold_shift_V": -0.175, "largest_force_left_eV_per_angstrom": 0.107, "dopants": {"Ga": {"effective_coordination_number": 3.63, "oxygen_bond_angstrom": 1.838, "share_of_its_oxygens_on_Si": 0.5, "share_of_its_oxygens_on_Hf": 0.38}, "Lu": {"effective_coordination_number": 5.06, "oxygen_bond_angstrom": 2.209, "share_of_its_oxygens_on_Si": 0.5, "share_of_its_oxygens_on_Hf": 0.58}}, "Si_O_Si_bridges": 40, "oxygens_on_one_Si": 16, "O_O_bonds": 0}, "structure_from_the_learned_potentials": {"cell_angstrom": [10.5, 10.5, 29.0], "elements": "Si Si Si O Si O Si O O O O Si Si Si Si O O Si O Si Si O O Si O Si O O Si O O Si O Si O Si Si O Si Si Si O O O O O O O O Si O O O O Si O O O O O O O O O O O O O O O O O O Hf Hf O O O O O O O O O Hf O O O O O O O O Hf O O O Hf O Hf O O Hf O Hf Hf Hf O O O Hf O O Hf Hf O O Hf O O Hf Hf O O O Hf Hf O O Hf Hf O Hf O O O O Hf Hf O O Hf O O O O Lu O O O Lu Ga Ga O Lu O Lu Lu O O O O Lu O", "tags": "10111100011101110101110110100110100001000111000001010100100100000101011121111211211122212221211122121122112222222211222211212111121121211212122111111111111111111111", "positions_angstrom": [[2.983, 6.93, 11.485], [4.583, 10.281, 6.235], [5.6, 6.025, 11.032], [5.3, 2.677, 11.794], [10.179, 8.845, 12.109], [8.251, 3.968, 10.227], [7.96, 3.932, 8.621], [3.571, 0.845, 5.477], [2.392, 4.998, 7.739], [6.253, 3.126, 14.454], [6.034, 6.947, 9.786], [3.086, 6.815, 16.041], [2.43, 1.911, 5.994], [2.394, 1.694, 11.07], [4.582, 3.224, 10.508], [2.942, 0.69, 9.922], [4.439, 0.126, 7.838], [0.073, 1.412, 12.506], [9.932, 1.533, 7.493], [8.405, 5.2, 11.258], [8.083, 0.364, 11.463], [4.583, 6.828, 12.0], [4.771, 2.489, 9.016], [6.211, 3.274, 16.06], [4.942, 4.771, 10.305], [3.667, 1.329, 8.64], [3.035, 6.607, 9.889], [2.744, 3.464, 5.566], [8.448, 7.494, 6.792], [4.378, 0.13, 17.946], [9.355, 9.03, 15.848], [3.612, 7.319, 6.522], [2.061, 5.93, 12.31], [7.721, 10.218, 6.054], [0.664, 5.128, 5.873], [2.115, 6.365, 8.571], [6.062, 6.389, 8.261], [8.683, 9.406, 11.965], [2.249, 4.91, 6.114], [8.604, 1.15, 8.347], [9.87, 1.815, 5.89], [0.781, 1.672, 11.073], [0.046, 8.401, 10.577], [8.861, 6.489, 10.412], [9.361, 3.34, 5.552], [0.924, 1.578, 5.425], [7.606, 2.42, 8.162], [9.434, 7.773, 8.07], [8.337, 8.736, 5.751], [9.962, 7.289, 9.525], [4.711, 6.505, 7.4], [2.944, 3.169, 10.771], [7.852, 10.403, 7.666], [10.274, 7.656, 13.255], [9.651, 4.77, 6.296], [9.295, 4.494, 7.868], [0.63, 6.258, 9.161], [6.132, 10.405, 5.708], [3.072, 6.178, 5.466], [9.232, 4.878, 12.61], [4.128, 8.732, 5.936], [7.008, 7.414, 7.486], [8.808, 6.131, 5.961], [6.715, 4.896, 8.25], [2.352, 7.602, 7.532], [2.365, 8.292, 16.217], [8.712, 0.802, 5.31], [2.521, 8.458, 11.674], [2.51, 1.845, 7.621], [8.631, 0.734, 9.936], [6.912, 5.552, 11.928], [8.975, 1.397, 12.428], [8.598, 1.728, 23.616], [8.64, 7.127, 19.478], [8.443, 10.423, 19.598], [4.515, 8.632, 19.884], [3.927, 9.539, 14.055], [8.568, 3.479, 21.662], [3.729, 1.365, 15.188], [7.43, 7.13, 14.302], [0.913, 8.714, 23.69], [7.318, 8.74, 19.779], [9.249, 5.27, 20.035], [9.628, 3.642, 18.008], [4.722, 5.216, 22.146], [8.602, 8.721, 23.626], [8.565, 10.468, 21.67], [6.758, 6.82, 18.316], [5.842, 3.47, 21.85], [3.352, 1.721, 23.628], [8.571, 6.978, 21.661], [7.276, 1.596, 19.774], [0.598, 6.973, 21.861], [5.776, 1.748, 18.475], [4.525, 5.524, 19.844], [4.932, 3.295, 17.127], [3.354, 8.712, 23.616], [7.312, 6.97, 23.243], [3.832, 6.516, 17.546], [9.978, 5.225, 22.148], [5.21, 8.762, 16.425], [9.818, 8.726, 19.989], [7.306, 3.474, 23.242], [3.319, 6.95, 21.668], [5.84, 8.719, 18.356], [3.104, 0.025, 19.597], [9.978, 8.72, 22.159], [3.312, 10.473, 21.672], [3.313, 3.461, 21.663], [3.352, 5.208, 23.622], [9.979, 1.722, 22.155], [0.911, 1.722, 23.685], [0.909, 5.222, 23.68], [7.31, 10.472, 23.25], [2.981, 6.875, 19.516], [6.748, 4.811, 16.277], [0.59, 3.472, 21.864], [2.063, 10.468, 23.26], [6.163, 8.718, 23.674], [0.591, 10.469, 21.876], [8.445, 3.412, 19.63], [3.556, 10.102, 16.097], [6.157, 5.221, 23.672], [9.592, 5.728, 15.259], [8.599, 5.229, 23.613], [5.509, 5.232, 18.098], [0.404, 5.174, 17.316], [0.585, 10.188, 12.737], [9.748, 1.775, 19.924], [2.062, 6.964, 23.253], [8.246, 0.313, 16.109], [2.112, 8.72, 19.058], [4.721, 1.722, 22.152], [7.012, 10.374, 17.903], [6.159, 1.727, 23.675], [1.708, 1.213, 19.102], [6.598, 3.833, 18.997], [4.73, 8.716, 22.15], [0.219, 1.831, 17.935], [5.837, 10.471, 21.866], [7.1, 2.09, 16.742], [2.062, 3.468, 23.251], [5.844, 6.966, 21.852], [1.558, 5.72, 18.812], [6.837, 10.438, 14.748], [3.017, 1.064, 12.454], [5.42, 1.318, 13.392], [0.667, 2.475, 13.542], [4.528, 1.55, 20.017], [9.632, 0.023, 17.977], [5.632, 8.254, 14.438], [9.124, 7.56, 14.854], [2.661, 9.808, 12.775], [1.319, 3.305, 16.883], [7.63, 5.05, 14.269], [9.858, 1.518, 15.964], [0.529, 8.89, 17.515], [0.582, 5.516, 13.622], [1.759, 5.826, 15.772], [1.662, 0.251, 16.602], [6.559, 0.353, 11.845], [4.218, 6.707, 14.93], [1.669, 1.993, 15.325], [9.865, 6.97, 17.829]]}, "structure_after_r2SCAN": {"cell_angstrom": [10.5, 10.5, 29.0], "elements": "Si Si Si O Si O Si O O O O Si Si Si Si O O Si O Si Si O O Si O Si O O Si O O Si O Si O Si Si O Si Si Si O O O O O O O O Si O O O O Si O O O O O O O O O O O O O O O O O O Hf Hf O O O O O O O O O Hf O O O O O O O O Hf O O O Hf O Hf O O Hf O Hf Hf Hf O O O Hf O O Hf Hf O O Hf O O Hf Hf O O O Hf Hf O O Hf Hf O Hf O O O O Hf Hf O O Hf O O O O Lu O O O Lu Ga Ga O Lu O Lu Lu O O O O Lu O", "tags": "10111100011101110101110110100110100001000111000001010100100100000101011121111211211122212221211122121122112222222211222211212111121121211212122111111111111111111111", "positions_angstrom": [[2.937, 6.99, 11.455], [4.583, 10.281, 6.235], [5.541, 6.078, 10.988], [5.171, 2.765, 11.752], [10.058, 8.919, 12.05], [8.23, 3.953, 10.224], [7.96, 3.932, 8.621], [3.571, 0.845, 5.477], [2.392, 4.998, 7.739], [6.104, 3.244, 14.284], [6.016, 6.999, 9.764], [2.867, 6.933, 15.818], [2.43, 1.911, 5.994], [2.262, 1.807, 10.965], [4.501, 3.292, 10.443], [2.884, 0.734, 9.914], [4.439, 0.126, 7.838], [-0.066, 1.518, 12.366], [9.932, 1.533, 7.493], [8.35, 5.218, 11.211], [7.96, 0.393, 11.398], [4.547, 6.905, 11.966], [4.771, 2.489, 9.016], [6.002, 3.418, 15.881], [4.884, 4.834, 10.243], [3.667, 1.329, 8.64], [3.041, 6.639, 9.872], [2.744, 3.464, 5.566], [8.448, 7.494, 6.792], [4.164, 0.228, 17.724], [9.148, 9.183, 15.617], [3.612, 7.319, 6.522], [2.022, 5.973, 12.264], [7.721, 10.218, 6.054], [0.664, 5.128, 5.873], [2.115, 6.365, 8.571], [6.062, 6.389, 8.261], [8.547, 9.44, 11.935], [2.249, 4.91, 6.114], [8.604, 1.15, 8.347], [9.87, 1.815, 5.89], [0.646, 1.785, 10.93], [-0.042, 8.465, 10.536], [8.822, 6.492, 10.364], [9.361, 3.34, 5.552], [0.924, 1.578, 5.425], [7.606, 2.42, 8.162], [9.434, 7.773, 8.07], [8.337, 8.736, 5.751], [9.948, 7.298, 9.517], [4.711, 6.505, 7.4], [2.85, 3.256, 10.627], [7.852, 10.403, 7.666], [10.174, 7.728, 13.181], [9.651, 4.77, 6.296], [9.295, 4.494, 7.868], [0.637, 6.279, 9.192], [6.132, 10.405, 5.708], [3.072, 6.178, 5.466], [9.162, 4.918, 12.563], [4.128, 8.732, 5.936], [7.008, 7.414, 7.486], [8.808, 6.131, 5.961], [6.715, 4.896, 8.25], [2.352, 7.602, 7.532], [2.147, 8.407, 15.943], [8.712, 0.802, 5.31], [2.434, 8.503, 11.612], [2.51, 1.845, 7.621], [8.626, 0.721, 9.918], [6.85, 5.572, 11.861], [8.838, 1.452, 12.349], [8.289, 1.896, 23.356], [8.375, 7.282, 19.211], [8.186, 10.577, 19.339], [4.242, 8.796, 19.653], [3.829, 9.69, 13.84], [8.259, 3.647, 21.402], [3.636, 1.481, 15.046], [7.276, 7.196, 14.163], [0.604, 8.882, 23.43], [7.052, 8.9, 19.552], [8.978, 5.432, 19.773], [9.366, 3.814, 17.759], [4.413, 5.385, 21.886], [8.292, 8.889, 23.366], [8.256, 10.636, 21.41], [6.504, 6.961, 18.098], [5.533, 3.638, 21.59], [3.043, 1.889, 23.368], [8.262, 7.147, 21.401], [7.001, 1.743, 19.538], [0.289, 7.141, 21.601], [5.51, 1.887, 18.248], [4.252, 5.68, 19.617], [4.69, 3.44, 16.895], [3.045, 8.88, 23.356], [7.003, 7.138, 22.982], [3.579, 6.66, 17.328], [9.669, 5.393, 21.888], [5.011, 8.849, 16.199], [9.545, 8.892, 19.726], [6.998, 3.642, 22.982], [3.01, 7.118, 21.408], [5.592, 8.874, 18.142], [2.842, 0.168, 19.345], [9.669, 8.888, 21.899], [3.004, 10.642, 21.412], [3.004, 3.629, 21.402], [3.043, 5.376, 23.362], [9.67, 1.89, 21.894], [0.602, 1.891, 23.425], [0.6, 5.39, 23.42], [7.0, 10.64, 22.99], [2.702, 7.029, 19.277], [6.54, 4.95, 16.107], [0.281, 3.64, 21.604], [1.754, 10.636, 23.0], [5.854, 8.886, 23.414], [0.282, 10.638, 21.616], [8.162, 3.572, 19.378], [3.384, 10.191, 15.871], [5.848, 5.389, 23.412], [9.437, 5.825, 15.165], [8.29, 5.397, 23.353], [5.245, 5.385, 17.886], [0.125, 5.322, 17.075], [0.459, 10.289, 12.605], [9.47, 1.946, 19.66], [1.752, 7.132, 22.993], [8.052, 0.465, 15.896], [1.861, 8.87, 18.781], [4.412, 1.89, 21.892], [6.787, 10.503, 17.661], [5.85, 1.895, 23.415], [1.447, 1.34, 18.824], [6.31, 3.982, 18.79], [4.421, 8.884, 21.89], [-0.042, 2.016, 17.688], [5.528, 10.639, 21.606], [6.893, 2.238, 16.567], [1.753, 3.636, 22.991], [5.535, 7.134, 21.592], [1.279, 5.895, 18.576], [6.658, 10.549, 14.553], [2.808, 1.214, 12.394], [5.268, 1.361, 13.296], [0.52, 2.62, 13.37], [4.236, 1.706, 19.759], [9.405, 0.191, 17.726], [5.455, 8.298, 14.214], [8.955, 7.648, 14.723], [2.507, 9.932, 12.611], [1.087, 3.459, 16.652], [7.509, 5.104, 14.139], [9.639, 1.684, 15.722], [0.3, 9.068, 17.256], [0.505, 5.576, 13.545], [1.575, 5.917, 15.56], [1.474, 0.366, 16.308], [6.422, 0.408, 11.698], [4.01, 6.799, 14.723], [1.579, 2.139, 15.126], [9.612, 7.152, 17.574]]}, "run_times": ["melt and quench of 2 cells with the learned potential PET-MAD, 64 runs (164 atoms): 2,304 to 6,166 s each on 4 vCPUs (AMD EPYC, Intel Xeon).", "r²SCAN relaxation, 128 runs (164 atoms): 111 to 1,505 s each on 16 vCPUs (AMD EPYC, Intel Xeon).", "HSE06 single point, 4 runs (164 atoms): 470 to 1,416 s each on 16 vCPUs (AMD EPYC, Intel Xeon)."]}